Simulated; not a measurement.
{"formula": "C5H5CuN6O", "space_group": "P2_1/c", "property": "refractive index and optical absorption", "method": {"name": "r²SCAN+rVV10 by independent particles, moved to HSE06's gap, without excitons, local fields, phonons or spin–orbit coupling", "program": "dft", "known_error": "In our tests on 54 crystals with direct gaps over 1.2 eV, it missed the refractive index measured below the gap by 3% on average, while Abbe numbers were about a quarter too high, and absorption near the edge was often only half the measured."}, "notes": ["The onsets share the error of HSE06's gap. In our tests on 80 compounds of Cu or Ag, HSE06 missed the measured gap by 0.35 eV on average, and was usually too narrow.", "Coordinates of k are in the reciprocal axes of the conventional cell.", "The remaining notes are on the crystal's structure and ground state.", "r²SCAN makes azides too stable beside N₂. So an azide can seem stable though the real one would release energy by giving off N₂.", "r²SCAN+rVV10 puts Cu's and Ag's filled d levels too high, so such a compound's gap is typically 0.6 to 1.1 eV too narrow, and can close."], "caution": "Some of these results are doubtful; see the notes after them.", "values": {"refractive_index_at_long_wavelengths": 2.07, "electronic_permittivity": 4.3, "refractive_index_at_589_nm": 2.1, "refractive_index_at_589_nm_by_polarisation": {"at 21° from c": 1.8, "along b": 2.08, "at 30° from a": 2.37}, "birefringence_at_long_wavelengths": 0.712, "birefringence_at_589_nm": 0.562, "abbe_number": null, "onset_of_direct_absorption_at_1_per_μm_eV": 1.35, "onset_above_band_gap_eV": 0.08, "onset_of_direct_absorption_at_10_per_μm_eV": 3.05, "direct_absorption_at_589_nm_per_μm": 3.1, "efficiency_of_an_ideal_solar_cell_0.5_μm_thick_by_direct_absorption_percent": 30.4}, "structure": {"cell": {"a": 5.403, "b": 5.385, "c": 24.987, "beta": 98.64}, "sites": [["Cu", "4e", 0.0694, 0.1943, 0.2106], ["C", "4e", 0.0097, 0.7316, 0.6419], ["C", "4e", 0.0965, 0.1063, 0.3982], ["C", "4e", 0.3187, 0.5343, 0.3799], ["C", "4e", 0.3301, 0.5671, 0.5472], ["C", "4e", 0.4245, 0.1313, 0.9194], ["O", "4e", 0.2273, 0.1337, 0.0545], ["N", "4e", 0.0986, 0.0145, 0.849], ["N", "4e", 0.1887, 0.5773, 0.7666], ["N", "4e", 0.2353, 0.7355, 0.5109], ["N", "4e", 0.3137, 0.155, 0.4294], ["N", "4e", 0.3769, 0.1289, 0.7067], ["N", "4e", 0.4079, 0.609, 0.7795], ["H", "4e", -0.0004, 0.5644, 0.9054], ["H", "4e", 0.0663, 0.7021, 0.4872], ["H", "4e", 0.1846, 0.7235, 0.1672], ["H", "4e", 0.3281, 0.6048, 0.0063], ["H", "4e", 0.4118, 0.7077, 0.374]], "relaxed_in": "r²SCAN+rVV10", "starting_structure": "a measured one from the Crystallography Open Database"}, "ground_state": {"method": "r²SCAN+rVV10", "program": "dft", "energy_above_hull_meV_per_atom": 271, "magnetic_order": "none"}, "notes_on_the_results": {"notes": ["Every transition is moved up by 0.87 eV, which makes the least direct gap 1.35 eV, as in HSE06. The band gap in HSE06 is 1.26 eV, and without phonons nothing is absorbed between the two.", "The transition across r²SCAN+rVV10's least direct gap, at a point near k = (0.5, 0.05, 0), is weak: its Kane energy 2|p|²/m is 0.04 eV, as a mean over polarisations. Several states lie at each end, and the Kane energy is summed over those at one end. The first transition at that point whose mean Kane energy is 1 eV or more lies 2.66 eV higher.", "The polarisations' onsets lie close together: their spread, from where one reaches 1 per μm to where all do, is 0.05 eV.", "Up to 8 eV, the mean ε₂, smoothed by 0.1 eV, has 6 peaks, of which the lowest in energy and the most prominent are 1.5 at 1.5 eV, 1.5 at 3.1 eV, 3.6 at 4.1 eV and 5.3 at 5.3 eV.", "Light of 589 nm lies above the direct gap, so the index there is the real part of a complex one, which we haven't tested and which can change fast with the wavelength. The mean index rises by 0.0915 from 656 to 486 nm, for an Abbe number of 12.0, which doesn't count, since the crystal absorbs at or near those wavelengths.", "Sunlight (AM1.5G) offers 36.9 mA/cm² above the band gap of 1.26 eV, of which a film 500 nm thick on a mirror, with no reflection at its front, absorbs 34.1 by direct transitions. With only the radiative loss of a perfect absorber with that gap, a film's efficiency would be 30.4%. That is as uncertain as the absorption near the edge.", "The shift exceeds the gap that it corrects, so the strength of the absorption near the edge is uncertain. Local fields would lower the index and the absorption most for light polarised perpendicular to its layers. In our tests on four layered semiconductors, that index less the one within the layers was 0.2 to 0.6 too high, so a large birefringence may be half the real one, and a small one many times too small or of the wrong sign.", "The remaining notes are on the crystal's structure and ground state.", "Its volume ends 8% smaller than in the measured structure from which it began. The calculation leaves out thermal and zero-point expansion."]}, "run_times": {"this_property": ["HSE06 single point with band energies (72 atoms, 25 k-points, bands at 8 k-points): 42 s on 32 vCPUs (AMD EPYC).", "r²SCAN+rVV10 single point with independent-particle optics (72 atoms, 50 k-points, 334 bands, k·p interpolation between the k-points): 81 s on 16 vCPUs (AMD EPYC).", "r²SCAN+rVV10 single point with independent-particle optics (72 atoms, 50 k-points, 1 k-point for the optics, 79 empty bands): 64 s on 16 vCPUs (AMD EPYC).", "Together these used 61 vCPU-minutes."]}}